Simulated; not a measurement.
{"formula": "CsZnGaBr4", "space_group": "P2_1/m", "property": "spin–orbit splittings at the band edges", "method": {"name": "r²SCAN with spin–orbit coupling", "program": "dft", "known_error": "In our tests on 11 semiconductors with no atom heavier than tellurium, r²SCAN's split-off energies were typically 5% under the measured ones (in Carrier and Wei, arXiv:cond-mat/0403409), while its gaps are usually too narrow, and its spin splittings have had only one test against measurement (Sakano et al., arXiv:1205.3005)."}, "notes": ["The bands, and so the gap, were made self-consistent with spin–orbit coupling, with no atom moved.", "The crystal has an inversion, which with time reversal keeps every level twofold, so no band's spins are split.", "Coordinates of k are in the reciprocal axes of the conventional cell.", "The remaining notes are on the crystal's structure and ground state.", "The gap of a halide in r²SCAN+rVV10 is typically 25 to 35% too narrow, by our tests."], "caution": "The crystal's structure or ground state is in some doubt; see the notes after the results.", "structure": {"cell": {"a": 6.336, "b": 7.485, "c": 10.572, "beta": 115.05}, "sites": [["Cs", "2e", 0.1864, 0.25, 0.4144], ["Zn", "2e", 0.6782, 0.25, 0.8004], ["Ga", "2e", 0.3493, 0.25, 1.013], ["Br", "2e", 0.8568, 0.25, 0.6425], ["Br", "2e", 0.9186, 0.25, 0.0471], ["Br", "4f", 0.5628, 0.0147, 0.2537]], "relaxed_in": "r²SCAN+rVV10", "starting_structure": "a calculated one from the Alexandria database"}, "values": {"r²SCAN_gap_without_the_coupling_eV": 3.51, "r²SCAN_gap_with_the_coupling_eV": 3.49, "valence_top_at": "zone-boundary point k = (0.5, 0, 0)", "conduction_bottom_at": "near k = (0.5, 0.25, 0)", "valence_spin_splitting_meV": 0, "valence_spin_splitting_coefficient_α_eV_Å": 0, "conduction_spin_splitting_meV": 0, "conduction_spin_splitting_coefficient_α_eV_Å": 0}, "ground_state": {"method": "r²SCAN+rVV10", "program": "dft", "energy_above_hull_meV_per_atom": 53, "magnetic_order": "none"}, "notes_on_the_results": {"notes": ["Without the coupling, neither edge is a threefold level that lies clear of the other bands, so no split-off energy is given.", "The remaining notes are on the crystal's structure and ground state.", "The crystal's relaxation moved far from the starting structure."]}, "run_times": {"this_property": ["r²SCAN single point (14 atoms, 24 k-points): 11 s on 4 vCPUs (Intel Xeon).", "r²SCAN single point (14 atoms, 90 k-points): 10 s on 16 vCPUs (Intel Xeon).", "r²SCAN single point with band energies, 3 runs (14 atoms, 24 k-points): from 9 s (bands at 34 k-points) to 15 s (bands at 39 k-points) on 16 vCPUs, summing to 34 s.", "r²SCAN+SOC single point with band energies (14 atoms, 24 k-points, with a search for the band edges over many further k-points): 31 s on 16 vCPUs (Intel Xeon).", "Together these used 21 vCPU-minutes."]}}